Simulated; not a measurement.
{"formula": "MnO2", "space_group": "C2/m", "property": "magnetocrystalline anisotropy and orbital moments", "method": {"name": "r²SCAN with spin–orbit coupling, in the projected form, by second variation, without the spins' canting", "program": "dft", "known_error": "On insulators with first-row d³ or high-spin d⁵ ions in our tests, it missed the measured anisotropy by up to 0.35 meV per magnetic atom. On eight of those in the DFT code, second variation missed by up to 0.13 meV, which was half of that crystal's measured value, and gave the wrong sign for one with a tiny anisotropy. r²SCAN has no unique form for spins that can tilt. On 60 random magnets with small cells, in the DFT code but with older PAW data and coarser k-meshes, the spin–orbit part in its multicollinear form, which we trust less, differed from the projected form's by a median of 21%, and had the other sign for 6."}, "notes": ["The anisotropy is for 0 K, and includes the dipolar energy. We haven't tested the orbital moments against measurements.", "The remaining notes are on the crystal's structure and ground state.", "In our tests on oxides, the gap in r²SCAN with a U missed measured ones by 0.5 eV on average, and was about as often too wide as too narrow.", "r²SCAN+U can choose the wrong magnetic order, or give one to a crystal that really has none."], "caution": "Some of these results are doubtful; see the notes after them.", "values": {"anisotropy_constant_MJ_per_m3": 0.27, "anisotropy_energy_meV_per_magnetic_atom": 0.049, "easy_axis": "[0.06 0 1]", "hard_axis": "[1 0 −0.45]", "direction_is_clear_of_the_known_error": false, "spin_magnetisation_T": 0.4, "orbital_moments_μB": {"spins along [0.06 0 1]": {"Mn1": -0.014, "Mn2": -0.014}, "spins along b": {"Mn1": -0.014, "Mn2": -0.012}}}, "structure": {"cell": {"a": 13.619, "b": 2.87, "c": 4.467, "beta": 92.57}, "sites": [["Mn", "2a", 0, 0, 0], ["Mn", "4i", 0.3412, 0, 0.4788], ["O", "4i", 0.0994, 0, 0.3104], ["O", "4i", 0.2281, 0, 0.7148], ["O", "4i", 0.4378, 0, 0.1873]], "relaxed_in": "r²SCAN+U (U = 1.7 eV on Mn)", "starting_structure": "a calculated one from the Materials Project"}, "ground_state": {"method": "r²SCAN+U", "program": "dft", "energy_above_hull_meV_per_atom": 0, "magnetic_order": "ferrimagnetic"}, "notes_on_the_results": {"notes": ["In the calculated order, spins are parallel out to 2.88 Å, and opposed in all of the Mn1–Mn2 pairs at 3.42 Å and in none of the Mn2–Mn2 pairs at 4.32 Å. An element's sites are numbered as they come in the structure. The real crystal's pattern can be another.", "Spin–orbit coupling is added to the collinear state by second variation. In r²SCAN the spin moments within atomic spheres are Mn1 −2.40, Mn2 2.48, O1 0.06 μB. This calculation leaves out the U, so its moments and gap differ from the ground state's. Without spin–orbit coupling, and on a rough k-mesh, the gap is about 0.9 eV.", "The easiest direction comes out as [0.06 0 1]. Spins along b cost 0.049 meV per magnetic atom more, and along [1 0 −0.45], the hardest, 0.066. The barrier between the first two is K = 0.271 MJ/m³. K is less than semilocal functionals usually miss by in an insulator, so which direction is easier isn't settled.", "In meV per magnetic atom, the energy along b less that along [0.06 0 1] is made of +0.116 from spin–orbit coupling in second variation and −0.067 from the dipolar fields between the atoms (without a sample's shape). Half the change in each element's spin–orbit energy is Mn +0.110, O +0.006. That splits what two elements cause together equally between them, and would add up to the first part if second order were exact.", "Orbital moments are means over a site's atoms, projected on orthogonalised (Löwdin) atomic orbitals, in second variation, and positive where parallel to the atom's spin.", "The anisotropy field 2|K|/M would be 1.70 T and the hardness 1.46, but no field, magnetic hardness or energy product is given as a value, since K's sign isn't settled.", "The dipolar part is summed over the spin density of the run without spin–orbit coupling. It leaves out each atom's field on itself, taking an atom to be all the points that lie nearest to it. With touching spheres as the atoms, it would be −0.061 meV per magnetic atom, in place of −0.067.", "In its projected form, r²SCAN sees the spin density only along the direction that is being tested, so a tilt of the spins away from that direction has no exchange field. Symmetry lets the spins cant when they lie along some of these directions. The projected form leaves out the energy of that canting, which can exceed the whole anisotropy, and reverse its sign. Second variation in the multicollinear form, which includes canting but can also give an ion a false anisotropy, above all one of spin ½, would make the whole energy along b less that along [0.06 0 1] +0.055 meV per magnetic atom, in place of +0.049.", "The finest k-mesh has 1,600 points, with a smearing of 0.05 eV. The directions are compared by their free energies at that smearing. The PAW data and the cutoff, of 594 eV, are the defaults of the DFT code."]}, "run_times": {"this_property": ["r²SCAN single point, 2 runs (9 atoms, spin-polarised): 15 s (135 k-points) and 16 s (200 k-points) on 4 vCPUs (Intel Xeon).", "NumPy and SciPy, dipolar sum over the spin density: 6 s on 4 vCPUs (Intel Xeon).", "r²SCAN single point with force-theorem magnetic anisotropy, continued from the converged state, 2 runs (9 atoms, 200 k-points, 1,600-point k-mesh for the non-self-consistent bands, spin-polarised): 3.0 to 3.5 min each on 4 vCPUs (Intel Xeon).", "Together these used 28 vCPU-minutes."]}}